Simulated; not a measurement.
{"formula": "V5In", "space_group": "Cmmm", "property": "magnetic moments under pressure", "method": {"name": "r²SCAN, from cells of slightly less and more volume with the shape and atoms relaxed, at 0 K", "program": "dft", "known_error": "In our tests of r²SCAN on three strongly magnetic metals, the net moment's fall with pressure was within 12% of the measured one in two of them, but three times too small in YFe₂, and in 29 crystals whose d ln m/d ln V was 1 or more, another meta-GGA found no magnetic order in half, and typically differed by a factor of two in the rest."}, "notes": ["r²SCAN can give V, Cr or Mn moments that are too large, or that the real metal lacks, and may then make it far too soft. In one test, on ten metals in which a third or more of the atoms were of those elements and had at least 1 μB, three bulk moduli were 24 to 43% below the measured ones, and the rest within 18%.", "The remaining notes are on the crystal's structure and ground state.", "r²SCAN can give a metal moments that are too large, or that the real one lacks, and can choose the wrong order.", "r²SCAN's large moments on V made several metals' volumes over 5% too large in our tests."], "structure": {"cell": {"a": 4.463, "b": 12.791, "c": 3.134}, "sites": [["V", "2a", 0, 0, 0], ["V", "4i", 0, 0.3163, 0], ["V", "4j", 0, 0.1645, 0.5], ["In", "2c", 0.5, 0, 0.5]], "relaxed_in": "r²SCAN", "starting_structure": "a calculated one from the Alexandria database"}, "values": {"log_moment_slope_with_log_volume": 3.18, "hydrostatic_bulk_modulus_GPa": 132}, "ground_state": {"method": "r²SCAN", "program": "dft", "energy_above_hull_meV_per_atom": 17, "magnetic_order": "antiferromagnetic"}, "notes_on_the_results": {"notes": ["With 2% less and more volume (steps of 0.02 in ln V), and the shape and atoms relaxed, in the same magnetic order, the pressure changes by +2.74 and −2.54 GPa, which is a bulk modulus of 132 GPa. Each 1% of volume changes a by 0.30%, b by 0.41% and c by 0.29%.", "The integral of the spin density's size, which is 1.00 μB per atom, changes by −6.63% when squeezed and by +6.08% when stretched, so d ln m/d ln V is 3.18."]}, "run_times": {"this_property": ["r²SCAN relaxation in a fixed cell, 6 runs (12 atoms, 480 k-points, spin-polarised): from 32 s to 92 s (both of those: 4 steps) on 16 vCPUs, summing to 6.5 min."]}}